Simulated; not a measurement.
{"formula": "V5Mo4Zn", "space_group": "P4/mmm", "property": "electric field gradients and quadrupole couplings", "method": {"name": "r²SCAN", "program": "dft", "known_error": "In our tests on 74 crystals, none a known magnet or with a U, 83 quadrupole couplings lay typically 10% from the measured ones, but small ones can be far off, and in four salts with nearly degenerate d orbitals Fe's Mössbauer splittings were mostly 1.6 to 3 times too large."}, "notes": ["The gradients are for atoms at rest. Vzz is the tensor's principal value of largest size. A coupling is the size of eQVzz/h, for the isotope's tabulated quadrupole moment Q (Stone, IAEA, INDC(NDS)-0833, 2021). A site's number counts its element's sites in the structure's order.", "The gradients are those of the magnetic state, whose order, uneven filling of the orbitals or slight distortion can give a site a gradient or an asymmetry that the structure's symmetry forbids. Where it makes a site's atoms differ, the largest is given. An NQR line leaves out the hyperfine field of that order, which would split it."], "caution": "Some of these results are doubtful; see the notes after them.", "values": {"sites": {"V1": {"Vzz_1e21_V_per_m2": -0.06, "asymmetry": 0.0, "Vzz_axis": "along c", "isotope": "51V", "quadrupole_coupling_size_MHz": 0.075, "highest_NQR_line_MHz": 0.016}, "V2": {"Vzz_1e21_V_per_m2": -0.37, "asymmetry": 0.0, "Vzz_axis": "along c (towards a neighbouring V)", "isotope": "51V", "quadrupole_coupling_size_MHz": 0.466, "highest_NQR_line_MHz": 0.1}, "V3": {"Vzz_1e21_V_per_m2": 0.59, "asymmetry": 0.0, "Vzz_axis": "along c", "isotope": "51V", "quadrupole_coupling_size_MHz": 0.74, "highest_NQR_line_MHz": 0.159}, "Mo1": {"Vzz_1e21_V_per_m2": -0.91, "asymmetry": 0.0, "isotope": "95Mo", "quadrupole_coupling_size_MHz": 0.485, "highest_NQR_line_MHz": 0.145}, "Mo2": {"Vzz_1e21_V_per_m2": 2.07, "asymmetry": 0.0, "isotope": "95Mo", "quadrupole_coupling_size_MHz": 1.1, "highest_NQR_line_MHz": 0.331}, "Zn": {"Vzz_1e21_V_per_m2": -2.46, "asymmetry": 0.0, "isotope": "67Zn", "quadrupole_coupling_size_MHz": 7.26, "highest_NQR_line_MHz": 2.18}}}, "structure": {"cell": {"a": 3.081, "c": 14.977}, "sites": [["V", "1a", 0, 0, 0], ["V", "2g", 0, 0, 0.203], ["V", "2g", 0, 0, 0.4], ["Mo", "2h", 0.5, 0.5, 0.1014], ["Mo", "2h", 0.5, 0.5, 0.3055], ["Zn", "1d", 0.5, 0.5, 0.5]], "relaxed_in": "r²SCAN", "starting_structure": "a calculated one from the Alexandria database"}, "ground_state": {"method": "r²SCAN", "program": "dft", "energy_above_hull_meV_per_atom": 34, "magnetic_order": "antiferromagnetic"}, "notes_on_the_results": {"notes": ["At V1, a coarser mesh of k-points changes the gradient by 64%.", "By Löwdin's projections, V1's d orbitals hold 3.91 electrons, and dxy + dx²−y² − (dxz + dyz)/2 − dz² is 0.00, with z along the axis of Vzz; V2's d orbitals hold 3.90 electrons, and dxy + dx²−y² − (dxz + dyz)/2 − dz² is −0.01, with z along the axis of Vzz; V3's d orbitals hold 4.03 electrons, and dxy + dx²−y² − (dxz + dyz)/2 − dz² is +0.02, with z along the axis of Vzz. These counts move charge from anions to cations, so they compare only between sites with like neighbours, and to about 0.03 electron. A positive imbalance makes Vzz more positive, but uneven p orbitals, which aren't counted, often outweigh it.", "At Mo1, Mo2 and Zn, a coarser mesh of k-points may change the gradient by up to a quarter, or by 0.04 × 10²¹ V/m² where it is small.", "The remaining notes are on the crystal's structure and ground state.", "DFT often gives a metal weak moments that the real one lacks, so this one's may not be real."]}, "run_times": {"this_property": ["r²SCAN single point with electric field gradients, 2 runs (10 atoms, spin-polarised): 1.8 min (1,350 k-points) and 2.8 min (2,704 k-points) on 16 vCPUs (AMD EPYC).", "r²SCAN single point (10 atoms, 676 k-points, spin-polarised): 70 s on 16 vCPUs (AMD EPYC).", "Together these used 91 vCPU-minutes."]}}